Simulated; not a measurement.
{"formula": "AuCrSnS3", "space_group": "Cmcm", "property": "orbital make-up of the electronic states", "method": {"name": "r²SCAN, with Löwdin's projections of the states", "program": "our DFT code", "known_error": "In our tests on 61 crystals, our DFT code and VASP agreed within 0.05 eV on a centre and 1 point on a share nine times in ten, but another choice of orbitals often changes a share by 10 to 60% of itself, and typically moves a centre by 0.1 eV, or by 0.3 for an early metal's d and 0.7 for a metal's p."}, "notes": ["Our DFT code projects the states on free atoms' orbitals, made orthogonal by Löwdin's method, and our own script averages over energy, so counts and shares are approximate.", "A shell's centre is the mean energy of the middle 80% of its filled states, over all its element's atoms, and its marks are the means around their 10% and 90% points. Its count includes its share of the bonds, so a formally empty shell has one too.", "Energies are from the valence-band top, and states are counted down to −12 eV, or −17 for Cr 3d, Sn 5s, Sn 5p and S 3p. A shell may have gaps between its marks, so its centre is a mean and needn't be a level. Weight in a distant band can pull a mark far out, and the centre too.", "The shares of the highest filled and the lowest empty state are means over any states that are degenerate with them. Those within 0.3 eV can differ, since a flatter band nearby can outweigh that state.", "The rest of the states lies in shells that aren't named, such as most elements' outer s, or in no orbital, as between the atoms. Most metals' empty p shells aren't projected on, so their neighbours' counts and shares take in part of that weight.", "These states are calculated without spin–orbit coupling, which would split Au 5d and Sn 5p.", "The remaining notes are on the crystal's structure and ground state.", "r²SCAN can choose the wrong magnetic order, or give one to a crystal that really has none."], "caution": "The crystal's structure or ground state is in some doubt; see the notes after the results.", "values": {"filled_shells": {"Au 5d": {"electrons_per_atom": 9.5, "centre_eV": -4.12, "lower_mark_eV": -5.7, "upper_mark_eV": -2.1}, "Cr 3d": {"electrons_per_atom": 4.7, "centre_eV": -2.66, "lower_mark_eV": -5.6, "upper_mark_eV": -1.3}, "Sn 5s": {"electrons_per_atom": 1.7, "centre_eV": -6.16, "lower_mark_eV": -10.1, "upper_mark_eV": -0.5}, "Sn 5p": {"electrons_per_atom": 1.9, "centre_eV": null, "lower_mark_eV": null, "upper_mark_eV": -1.4}, "S 3p": {"electrons_per_atom": 4.7, "centre_eV": -3.54, "lower_mark_eV": -6.2, "upper_mark_eV": -1.3}}, "shares_within_0.3_eV_of_the_valence_band_top_percent": {"S 3p": 49, "Au 5d": 17, "Sn 5s": 14, "Cr 3d": 11, "Sn 5p": 5, "the rest": 5}, "shares_within_0.3_eV_of_the_conduction_band_bottom_percent": {"Cr 3d": 41, "S 3p": 19, "Sn 5p": 19, "Au 5d": 4, "Sn 5s": 2, "the rest": 15}, "shares_of_the_highest_filled_state_percent": {"S 3p": 60, "Sn 5s": 15, "Au 5d": 15, "Sn 5p": 3, "Cr 3d": 3, "the rest": 3}, "shares_of_the_lowest_empty_state_percent": {"Cr 3d": 32, "Sn 5p": 30, "S 3p": 18, "Au 5d": 4, "Sn 5s": 2, "the rest": 14}}, "structure": {"cell": {"a": 3.634, "b": 14.155, "c": 9.679}, "sites": [["Au", "4c", 0, 0.3336, 0.25], ["Cr", "4a", 0, 0, 0], ["Sn", "4c", 0, 0.6766, 0.25], ["S", "4c", 0, 0.043, 0.25], ["S", "8f", 0, 0.3865, 0.02]], "relaxed_in": "r²SCAN", "starting_structure": "a calculated one from the Open Quantum Materials Database"}, "ground_state": {"method": "r²SCAN", "program": "our DFT code", "energy_above_hull_meV_per_atom": 78, "magnetic_order": "antiferromagnetic"}, "notes_on_the_results": {"notes": ["Part of Sn 5p lies far down, among the s bands, which pull its lower mark down to −12.8 eV, and can pull its centre too, which comes out at −4.88 eV, so neither is given as a value.", "The remaining notes are on the crystal's structure and ground state.", "Without a U, the gap in r²SCAN of a compound with moments on an open d shell can be several times too narrow."]}, "run_times": {"this_property": ["Our DFT code, r²SCAN single point with density of states (24 atoms, 72 k-points, 360-point k-mesh for the density of states, spin-polarised): 1.9 min on 16 vCPUs (AMD EPYC)."]}}